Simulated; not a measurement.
{"formula": "BaIn3", "space_group": "Cmcm", "property": "Bader charges", "method": {"name": "r²SCAN, with Bader's analysis of the density", "program": "our DFT code", "known_error": "In our tests on over 100 crystals, our DFT code's and VASP's mean charges of an element differed by 0.01 e in the median, and by about 0.3 e at most, in perchlorates, where our DFT code's match a calculation with all the electrons."}, "notes": ["A Bader charge is not an oxidation state: in a salt it's usually smaller, and in an alloy it also counts how the atoms share the space.", "Our own script averages the atoms' charges, and gives any maximum of the density on a bond between two like atoms of a non-metal or metalloid to those atoms.", "Electrons between the atoms, as in an electride, count as an atom's unless the density has a maximum there."], "structure": {"cell": {"a": 5.078, "b": 12.434, "c": 7.844}, "sites": [["Ba", "4c", 0, 0.0893, 0.25], ["In", "4c", 0, 0.7965, 0.25], ["In", "8f", 0, 0.379, 0.0543]], "relaxed_in": "r²SCAN", "starting_structure": "a calculated one from the Alexandria database"}, "values": {"mean_charges_e": {"Ba": 1.17, "In": -0.39}, "mean_basin_volumes_Å3": {"Ba": 29.1, "In": 31.6}}, "ground_state": {"method": "r²SCAN", "program": "our DFT code", "energy_above_hull_meV_per_atom": 74, "magnetic_order": "none"}, "run_times": {"this_property": ["Our DFT code, r²SCAN single point with Bader charges (8 atoms, 384 k-points): 49 s on 4 vCPUs (Intel Xeon)."]}}